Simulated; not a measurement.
{"formula": "Y3Au2Al9", "space_group": "Immm", "property": "relaxed structure and formation energy", "method": {"name": "r²SCAN", "program": "our DFT code", "known_error": "On alloys and other crystals with few anions or none in our tests, it missed measured formation enthalpies by 0.05 eV per atom and volumes by 1.5% on average. Its competing phases and elements may have used any of our builds. Put on one zero, their energies agreed within 0.13 meV per atom in nine of ten, but about one magnetic run in fifty ended in another state."}, "notes": ["A learned potential took the relaxation's first steps, and DFT finished it. No distortion of lower symmetry was looked for, except any that an order of spins or orbitals brings, so the crystal may be unstable against one.", "The values with spin–orbit coupling rest on a further run, with no atom moved. All the others leave it out. In our tests on six compounds, our DFT code and VASP differed by 0.01 eV per atom on average in the coupling's effect on the formation energy.", "The hull is built from a list of measured and predicted phases of these elements, in the same method. Most of those were relaxed by a learned potential and then loosely by DFT, which in a few left the potential's cell as it was.", "In our tests the cohesive energies of 22 transition metals missed by 0.4 eV per atom on average, and a compound carries its elements' errors in proportion.", "The states at the Fermi level are averaged over about 0.1 eV.", "A label such as Y1 counts that element's sites, in the structure's order.", "The formation energy is relative to hcp Y (ferromagnetic in r²SCAN, unlike the real metal; the moments lower that metal by about 40 meV per Y atom), fcc Au and fcc Al.", "Our list of phases has no other structure of this formula, so none was compared."], "values": {"formation_energy_eV_per_atom": -0.562, "energy_above_hull_meV_per_atom": 36, "cohesive_energy_eV_per_atom": 4.24, "band_gap_eV": 0.0, "states_at_fermi_level_per_eV_per_atom": 0.24, "unenhanced_sommerfeld_coefficient_mJ_per_K2_per_mol_of_atoms": 0.57, "density_g_per_cm3": 5.61, "volume_Å3_per_atom": 19.09, "magnetic_order": "none", "formation_energy_with_spin_orbit_eV_per_atom": -0.575, "band_gap_with_spin_orbit_eV": 0.0, "states_at_fermi_level_with_spin_orbit_per_eV_per_atom": 0.24, "dimensions_of_bonding": 3, "is_polar": false, "nearest_neighbours_Å": {"Au–Al": 2.57, "Al–Al": 2.58, "Y–Al": 3.1}, "neighbours": {"Y1": "12 Al (8 at 3.19 and 4 at 3.27 Å), 4 Au at 3.62 Å and 2 Y at 3.83 Å", "Y2": "14 Al (10 at 3.10 to 3.18 and 4 at 3.60 to 3.81 Å), 2 Au at 3.16 Å and 1 Y at 3.83 Å", "Au": "8 Al (2 at 2.57, 4 at 2.69 and 2 at 3.04 Å) and 2 Y at 3.16 Å", "Al1": "4 Al at 2.77 Å, 4 Au at 3.04 Å and 4 Y at 3.15 Å [distorted cuboctahedron]", "Al2": "4 Al (2 at 2.66, 1 at 2.71 and 1 at 2.77 Å), 2 Au at 2.69 Å and 4 Y (2 at 3.18, 1 at 3.27 and 1 at 3.60 Å) [1 more Al at 3.24 Å]", "Al3": "1 Au at 2.57 Å, 4 Al (1 at 2.58, 2 at 2.66 and 1 at 2.71 Å) and 4 Y (2 at 3.10 and 2 at 3.19 Å)"}, "lowest_mixture_of_other_formulas": [{"formula": "YAuAl3", "space_group": "I4mm", "share_of_atoms": 0.714, "formation_energy_eV_per_atom": -0.65, "structure_is_by_analogy": true}, {"formula": "YAl3", "space_group": "P6_3/mmc", "share_of_atoms": 0.286, "formation_energy_eV_per_atom": -0.468, "structure_is_from": "the Materials Project"}], "energy_above_that_mixture_meV_per_atom": 36}, "structure": {"cell": {"a": 4.277, "b": 10.17, "c": 12.289}, "sites": [["Y", "2a", 0, 0, 0], ["Y", "4i", 0, 0, 0.3119], ["Au", "4h", 0, 0.2124, 0.5], ["Al", "2d", 0.5, 0, 0.5], ["Al", "8l", 0, 0.279, 0.132], ["Al", "8l", 0, 0.3731, 0.3381]], "relaxed_in": "r²SCAN", "before_relaxation": {"source": "a calculated one from the Alexandria database", "space_group": "Immm", "cell": {"a": 4.284, "b": 10.259, "c": 12.344}, "sites": [["Y", "2a", 0, 0, 0], ["Y", "4i", 0, 0, 0.3117], ["Au", "4h", 0, 0.2119, 0.5], ["Al", "2d", 0.5, 0, 0.5], ["Al", "8l", 0, 0.2788, 0.134], ["Al", "8l", 0, 0.3741, 0.3385]]}}, "notes_on_the_results": {"notes": ["The relaxed crystal is itself among the listed phases, one from Alexandria.", "No lower state came from starting with parallel spins.", "Its electrons could fill whole bands, but these overlap the next by at least 1.78 eV."]}, "run_times": {"relaxation_and_ground_state": ["The learned potential PET-MAD, first guess at the structure, which DFT may not use (14 atoms): 15 s on 4 vCPUs (AMD EPYC).", "Our DFT code, r²SCAN single point, 2 runs (14 atoms): 9 s (135 k-points, light settings) and 15 s (40 k-points, spin-polarised) on 4 vCPUs (AMD EPYC).", "Our DFT code, r²SCAN single point, 3 runs (14 atoms): from 5 s (135 k-points, spin-polarised, light settings) to 10 s (375 k-points) on 16 vCPUs (AMD EPYC), summing to 22 s.", "Our DFT code, r²SCAN relaxation (14 atoms, 135 k-points, 6 steps): 9 s on 16 vCPUs (AMD EPYC).", "Our DFT code, r²SCAN single point with band energies (14 atoms, 160 k-points, bands at 166 k-points): 6 s on 16 vCPUs (AMD EPYC).", "Our DFT code, r²SCAN single point with density of states (14 atoms, 81 k-points, 648-point k-mesh for the density of states): 11 s on 16 vCPUs (AMD EPYC).", "Our DFT code, r²SCAN+SOC single point with density of states (14 atoms, 81 k-points, 648-point k-mesh for the density of states): 29 s on 16 vCPUs (AMD EPYC).", "Together these used 23 vCPU-minutes."]}}